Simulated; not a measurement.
{"formula": "BaZnSn2S6", "space_group": "C2/c", "property": "relaxed structure and formation energy", "method": {"name": "r²SCAN+rVV10", "program": "dft"}, "notes": ["A learned potential took the relaxation's first steps, and DFT finished it. No distortion of lower symmetry was looked for, except any that an order of spins or orbitals brings, so the crystal may be unstable against one.", "The values with spin–orbit coupling rest on a further run, with no atom moved. All the others leave it out.", "The hull is built from a list of measured and predicted phases of these elements, in the same method. Most of those were relaxed by a learned potential and then loosely by DFT, which in a few left the potential's cell as it was.", "A label such as S1 counts that element's sites, in the structure's order.", "The formation energy is relative to bcc Ba, hcp Zn, grey Sn and orthorhombic S₈.", "Our list of phases has no other structure of this formula, so none was compared.", "The gap in r²SCAN+rVV10 is typically 20 to 30% too narrow, by our tests."], "structure": {"cell": {"a": 14.096, "b": 11.77, "c": 6.894, "beta": 116.11}, "sites": [["Ba", "4e", 0, 0.1933, 0.25], ["Zn", "4e", 0, 0.6435, 0.25], ["Sn", "8f", 0.233, 0.1022, 0.8917], ["S", "8f", 0.0981, 0.419, 0.1022], ["S", "8f", 0.1276, 0.0221, 0.0548], ["S", "8f", 0.1532, 0.2798, 0.7186]], "relaxed_in": "r²SCAN+rVV10", "before_relaxation": {"source": "a calculated one from the Alexandria database", "space_group": "C2/c", "cell": {"a": 14.204, "b": 12.077, "c": 7.025, "beta": 116.04}, "sites": [["Ba", "4e", 0, 0.1913, 0.25], ["Zn", "4e", 0, 0.6514, 0.25], ["Sn", "8f", 0.2336, 0.1019, 0.8928], ["S", "8f", 0.0954, 0.419, 0.0918], ["S", "8f", 0.1296, 0.021, 0.0578], ["S", "8f", 0.1523, 0.275, 0.718]]}}, "values": {"formation_energy_eV_per_atom": -0.946, "energy_above_hull_meV_per_atom": 91, "cohesive_energy_eV_per_atom": 3.88, "band_gap_eV": 1.71, "gap_is_direct": true, "least_direct_gap_eV": 1.71, "density_g_per_cm3": 4.09, "volume_Å3_per_atom": 25.67, "magnetic_order": "none", "formation_energy_with_spin_orbit_eV_per_atom": -0.943, "band_gap_with_spin_orbit_eV": 1.72, "least_direct_gap_with_spin_orbit_eV": 1.72, "dimensions_of_bonding": 3, "is_polar": false, "nearest_neighbours_Å": {"Zn–S": 2.32, "Sn–S": 2.38, "Ba–S": 3.16}, "neighbours": {"Ba": "8 S (2 at 3.16, 2 at 3.28 and 4 at 3.35 Å)", "Zn": "4 S (2 at 2.32 and 2 at 2.44 Å) [ZnS₄, with angles of 94, 100, 137 and 143°]", "Sn": "5 S at 2.38 to 2.82 Å", "S1": "1 Zn at 2.32 Å, 1 Sn at 2.38 Å (Zn–S–Sn 97°) and 1 Ba at 3.35 Å", "S2": "2 Sn at 2.42 and 2.59 Å (114° apart) and 2 Ba at 3.28 and 3.35 Å", "S3": "2 Sn at 2.42 and 2.82 Å, 1 Zn at 2.44 Å and 1 Ba at 3.16 Å"}, "shortest_distances_of_other_pairs_Å": {"Zn–Sn": 3.51, "Sn–Sn": 3.73, "Ba–Zn": 3.95}, "lowest_mixture_of_other_formulas": [{"formula": "BaSnS3", "space_group": "Pnma", "share_of_atoms": 0.5, "formation_energy_eV_per_atom": -1.373, "structure_is_from": "the Materials Project"}, {"formula": "SnS2", "space_group": "P-3m1", "share_of_atoms": 0.3, "formation_energy_eV_per_atom": -0.521, "structure_is_from": "the Materials Project"}, {"formula": "ZnS", "space_group": "F-43m", "share_of_atoms": 0.2, "formation_energy_eV_per_atom": -0.973, "structure_is_from": "the Materials Project"}], "energy_above_that_mixture_meV_per_atom": 91}, "notes_on_the_results": {"notes": ["Through its 8 S, Ba shares edges with 2 Ba, 2 Zn and 4 Sn, and corners with 6 Sn. Through its 4 S, Zn shares edges with 2 Ba and 2 Sn, and corners with 2 Sn. Through its 5 S, Sn shares edges with 2 Ba, 1 Zn and 1 Sn, and corners with 3 Ba, 1 Zn and 2 Sn (Sn–S–Sn 114°).", "No moments survive from a start with parallel spins.", "The band gap is direct, at Γ."], "on_the_method": {"known_error": "On compounds with a large volume per atom in our tests, it missed measured formation enthalpies by 0.06 eV per atom and volumes by 1.7% on average. Its competing phases and elements may have used any of our builds. Put on one zero, their energies agreed within 0.13 meV per atom in nine of ten, but about one magnetic run in fifty ended in another state."}}, "run_times": {"relaxation_and_ground_state": ["The learned potential PET-MAD, first guess at the structure, which DFT may not use (20 atoms): 16 s on 4 vCPUs (AMD EPYC).", "r²SCAN+rVV10 single point, 2 runs (20 atoms): 12 s (24 k-points, spin-polarised) and 13 s (90 k-points) on 16 vCPUs (AMD EPYC).", "r²SCAN+rVV10 single point (20 atoms, 18 k-points): 13 s on 4 vCPUs (AMD EPYC).", "r²SCAN+rVV10 relaxation (20 atoms, 24 k-points, 8 steps): 19 s on 16 vCPUs (AMD EPYC).", "r²SCAN+rVV10 single point with band energies, 2 runs (20 atoms, 24 k-points): 6 s (bands at 5 k-points) and 18 s (bands at 65 k-points) on 16 vCPUs.", "r²SCAN+rVV10+SOC single point with band energies (20 atoms, 18 k-points, bands at 12 k-points): 20 s on 16 vCPUs (AMD EPYC).", "Together these used 25 vCPU-minutes."]}}